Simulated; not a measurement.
{"formula": "ScInTeO6", "space_group": "P-31c", "property": "large polarons", "method": {"name": "r²SCAN, by Fröhlich's model and Feynman's solution of it, from the band masses, the Born charges and the vibrations at Γ", "program": "dft", "known_error": "In our tests on six simple semiconductors and halides, the electrons' coupling lay within 20% of the value that follows from measurements in five (listed by Devreese, arXiv:cond-mat/0004497) and was half of it in CuCl (whose measured phonon we took from memory), and holes, edges of d or f bands and compounds of Pb, Bi or Po weren't tested."}, "notes": ["Spin–orbit coupling is left out. Where an edge is made of the levels of In or Te, other than s levels, it can change that carrier's mass severalfold, and the other values change with the mass.", "Masses are in electron masses, at the polar phonons' energy from each band edge, and α is the Fröhlich coupling. The model leaves out short-range forces, which can trap a carrier whatever its α.", "Here k is in the reciprocal vectors of the cell that is given.", "The remaining notes are on the crystal's structure and ground state.", "The gap in r²SCAN is typically 20 to 30% too narrow, by our tests."], "caution": "Some of these results are doubtful; see the notes after them.", "values": {"electron_frohlich_coupling": 1.49, "electron_polaron_binding_meV": 102, "electron_polaron_mass_m_e": 0.49, "hole_frohlich_coupling": null, "hole_polaron_binding_meV": null, "hole_polaron_mass_m_e": null, "mean_longitudinal_polar_phonon_meV": 67}, "structure": {"cell": {"a": 5.261, "c": 9.054}, "sites": [["Sc", "2c", "1/3", "2/3", 0.25], ["In", "2b", 0, 0, 0], ["Te", "2d", "2/3", "1/3", 0.25], ["O", "12i", 0.0244, 0.363, 0.633]], "relaxed_in": "r²SCAN", "starting_structure": "a calculated one from the Alexandria database"}, "ground_state": {"method": "r²SCAN", "program": "dft", "energy_above_hull_meV_per_atom": 72, "magnetic_order": "none"}, "notes_on_the_results": {"notes": ["ε∞ is 4.12 and ε₀ is 13.0, and 1/ε∞ − 1/ε₀, as a mean over directions, is 0.167. The longitudinal polar modes that screen most lie between 25 and 92 meV. One mean stands for them only roughly.", "Electrons, at Γ: the conductivity mass is 0.37, and α uses ⟨√m⟩² = 0.37. Summed over the polar modes, α is 1.49, and with a mean phonon of 67 meV the length √(ħ/2mω) is 12.4 Å. The polaron is bound by 102 meV, and its mass is 0.49.", "Holes, at a point near k = (0.46, −0.23, 0.33): the conductivity mass is 4.1, and α uses ⟨√m⟩² = 6.1. Summed over the polar modes, α is 5.82, and with a mean phonon of 69 meV the length √(ħ/2mω) is 3.0 Å. The polaron is bound by 447 meV, and its mass is 320. With the band's anisotropy, the coupling is taken to add to the polaron's mass as α = 9.32 would in a round band. By direction and band, the masses run from about 1.6 to 18 or more, so one mass stands for them only roughly. The polaron's binding and mass are unsure, since so strongly coupled a carrier may well trap itself and hop, which a large polaron's model doesn't describe. None of these numbers for the holes counts as a value, since in r²SCAN another valley at a point near k = (0.55, −0.12, 0.28), or a flat stretch of the band, lies within 0.05 eV of their edge, and the model leaves that out."]}, "run_times": {"this_property": ["r²SCAN DFPT Γ-point phonons, permittivity and Born charges with their ground state (18 atoms, 75 k-points, further k-points of its own for the field's response): 37 s on 16 vCPUs (Intel Xeon).", "r²SCAN single point with band energies, 2 runs (18 atoms, 48 k-points): 10 s (bands at 56 k-points) and 36 s (bands at 197 k-points) on 16 vCPUs (Intel Xeon).", "r²SCAN single point with band energies, 2 runs (18 atoms, 48 k-points): 10 s (bands at 21 k-points) and 11 s (bands at 20 k-points) on 4 vCPUs (Intel Xeon).", "Together these used 24 vCPU-minutes."]}}